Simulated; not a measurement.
{"formula": "La7Ru2Au2", "space_group": "Imm2", "property": "electric field gradients and quadrupole couplings", "method": {"name": "r²SCAN", "program": "dft", "known_error": "In our tests on 74 crystals, none a known magnet or with a U, 83 quadrupole couplings lay typically 10% from the measured ones, but small ones can be far off, and in four salts with nearly degenerate d orbitals Fe's Mössbauer splittings were mostly 1.6 to 3 times too large."}, "notes": ["The gradients are for atoms at rest. Vzz is the tensor's principal value of largest size. A coupling is the size of eQVzz/h, for the isotope's tabulated quadrupole moment Q (Stone, IAEA, INDC(NDS)-0833, 2021). A site's number counts its element's sites in the structure's order. The gradients are calculated with harder PAW data than usual, which can change the gradients at elements other than Au by about a tenth.", "Spin–orbit coupling is left out, which can move the gradients at and beside Au. In our tests it moved some heavy elements' by next to nothing, and Bi's in Bi₂Se₃ by over half.", "The gradients are those of the magnetic state, whose order, uneven filling of the orbitals or slight distortion can give a site a gradient or an asymmetry that the structure's symmetry forbids. Where it makes a site's atoms differ, the largest is given. An NQR line leaves out the hyperfine field of that order, which would split it."], "caution": "Some of these results are doubtful; see the notes after them.", "values": {"sites": {"La1": {"Vzz_1e21_V_per_m2": 11.2, "asymmetry": 0.92, "isotope": "139La", "quadrupole_coupling_size_MHz": 55.6, "highest_NQR_line_MHz": 10.8}, "La2": {"Vzz_1e21_V_per_m2": 3.3, "asymmetry": 0.26, "isotope": "139La", "quadrupole_coupling_size_MHz": 16.4, "highest_NQR_line_MHz": 3.5}, "La3": {"Vzz_1e21_V_per_m2": 4.18, "asymmetry": 0.49, "isotope": "139La", "quadrupole_coupling_size_MHz": 20.8, "highest_NQR_line_MHz": 4.35}, "La4": {"Vzz_1e21_V_per_m2": 6.66, "asymmetry": 0.24, "isotope": "139La", "quadrupole_coupling_size_MHz": 33.2, "highest_NQR_line_MHz": 7.07}, "Ru": {"Vzz_1e21_V_per_m2": -12.6, "asymmetry": 0.63, "isotope": "101Ru", "quadrupole_coupling_size_MHz": 140, "highest_NQR_line_MHz": 39.4}}}, "structure": {"cell": {"a": 4.093, "b": 15.968, "c": 9.868}, "sites": [["La", "2a", 0, 0, 0], ["La", "4d", 0, 0.1227, 0.4105], ["La", "4d", 0, 0.3157, 0.6061], ["La", "4d", 0, 0.3603, 0.2455], ["Ru", "4d", 0, 0.2555, 0.9701], ["Au", "2a", 0, 0, 0.6709], ["Au", "2b", 0, 0.5, 0.7501]], "relaxed_in": "r²SCAN", "starting_structure": "a calculated one from the Alexandria database"}, "ground_state": {"method": "r²SCAN", "program": "dft", "energy_above_hull_meV_per_atom": 88, "magnetic_order": "ferromagnetic", "kind_of_order_is_decided_in_this_method": false}, "notes_on_the_results": {"notes": ["At Au2, a coarser mesh of k-points changes the gradient by 7%.", "By Löwdin's projections, Au1's d orbitals hold 9.56 electrons, and dxy + dx²−y² − (dxz + dyz)/2 − dz² is −0.03, with z along the axis of Vzz; Au2's d orbitals hold 9.60 electrons, and dxy + dx²−y² − (dxz + dyz)/2 − dz² is +0.01, with z along the axis of Vzz. These counts move charge from anions to cations, so they compare only between sites with like neighbours, and to about 0.03 electron. A positive imbalance makes Vzz more positive, but uneven p orbitals, which aren't counted, often outweigh it.", "At La1, La2, La3, La4 and Ru, a coarser mesh of k-points may change the gradient by up to a quarter, or by 0.04 × 10²¹ V/m² where it is small.", "Where the asymmetry is near 1, Vzz's sign and axis say little.", "The remaining notes are on the crystal's structure and ground state.", "The crystal's relaxation moved far from the starting structure.", "The magnetic order is undecided, since the lowest states are too close to rank with confidence. DFT often gives a metal weak moments that the real one lacks, so this one's may not be real."]}, "run_times": {"this_property": ["r²SCAN single point with electric field gradients, 2 runs (11 atoms, spin-polarised, 800 eV cutoff): 2.6 min (288 k-points) and 6.7 min (576 k-points) on 16 vCPUs (AMD EPYC).", "r²SCAN single point (11 atoms, 288 k-points, spin-polarised): 2.4 min on 16 vCPUs (AMD EPYC).", "Together these used 3.1 vCPU-hours."]}}